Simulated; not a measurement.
{"formula": "Ca2IrGa", "space_group": "R3m", "property": "optical response and colour of a metal", "method": {"name": "r²SCAN+rVV10", "program": "dft", "known_error": "In our tests on 21 metals, its reflectance near 633 nm missed the measured one by 4 percentage points in the median, but by 19 to 28 in copper, TiN and AuAl₂, and in an earlier test by 38 in VN."}, "notes": ["The spectrum is that of independent particles, without local fields or spin–orbit coupling. The free electrons' damping isn't calculated, but taken as 0.1 eV. The transitions between bands are smeared by 0.1 eV, and their lifetimes, which would smooth peaks and dips, are left out.", "A reflectance is a flat surface's at normal incidence, and the colour is that of its mirror reflection in daylight. They and ε are means over polarisations. The film is free-standing and has that mean ε, and the sunlight is AM1.5G. The sphere is far smaller than the wavelength, and a value for a range is a mean over photon energy. The dip is the lowest clear local minimum from 390 to 750 nm, and its place is only rough.", "Local fields would change ε most for light polarised perpendicular to its layers.", "The lowest plasmon is taken as the first energy at which ε₁ rises through zero with an ε₂ under 2, or under 5 if that zero is sharp. The strongest peak of energy loss can lie far higher. Over 8 eV ε₁ often grazes zero, so the plasmon can be many eV wide, and another zero could have counted. Its energy hasn't been tested against measurement."], "structure": {"cell": {"a": 4.24, "c": 21.619}, "sites": [["Ca", "3a", 0, 0, 0], ["Ca", "3a", 0, 0, 0.173], ["Ir", "3a", 0, 0, 0.4195], ["Ga", "3a", 0, 0, 0.7533]], "relaxed_in": "r²SCAN+rVV10", "starting_structure": "a calculated one from the Alexandria database"}, "values": {"unscreened_plasma_energy_of_free_electrons_eV": 3.89, "least_unscreened_plasma_energy_over_polarisations_eV": 3.7, "polarisation_of_plasmon_and_onset": "none, as they are those of the mean ε", "lowest_plasmon_eV": 8.12, "interband_onset_eV": null, "reflectance_percent": {"450 nm": 53, "550 nm": 47, "633 nm": 41, "650 nm": 41}, "permittivity_at_633_nm": {"ε1": 0.55, "ε2": 12}, "dip_in_reflectance": {"wavelength_nm": 650, "reflectance_percent": 41}, "interband_ε2": {"0.5 eV": 76, "0.75 eV": 44, "1 eV": 15, "1.25 eV": 7.0, "1.5 eV": 6.4, "2 eV": 13, "3 eV": 5.8, "5 eV": 3.1}, "colour_CIELAB": {"L*": 74, "a*": -2, "b*": -7, "C*": 7}, "sunlight_absorbed_by_an_opaque_piece_percent": 40, "daylight_through_a_10_nm_film_percent": 34, "width_of_hyperbolic_range_eV": 0.0, "absorption_of_a_small_sphere_in_water_um2_per_um3": {"400 to 700 nm": 25, "700 to 1350 nm": 13}, "mean_interband_ε2_from_800_to_2500_nm": 27}, "ground_state": {"method": "r²SCAN+rVV10", "program": "dft", "energy_above_hull_meV_per_atom": 64, "magnetic_order": "none"}, "notes_on_the_results": {"notes": ["The free electrons' plasma energy is 3.89 eV (4.0 across c and 3.7 along c). The mean ε₁ first rises through zero at 1.86 eV, but with an ε₂ of 10 that is too damped to count as a plasmon. The lowest zero that is sharp, or has little loss, is the plasmon at 8.12 eV.", "Up to 8 eV, the mean ε₂ of the transitions between bands has a local peak of 14 at 2.1 eV. It is already over 1 at 0.3 eV, the lowest energy that is looked at, so no onset is given. A clear window, in which it stays under 1 just above the plasmon, is looked for only where the plasmon lies under 5 eV.", "At 633 nm, by axis, ε is 0.73 + 17i across c and 0.19 + 3.1i along c. Depending on the polarisation, it reflects 50% across c and 23% along c, a contrast of 27 points.", "Between 0.5 and 5 eV, a small sphere of it in water absorbs with its most prominent peak at 3.84 eV, where its cross-section for each volume is 95 μm² per μm³ and ε is −2.4 + 3.2i for the polarisation that absorbs most. The sphere's plasmon needs ε₁ near −3.5 and a small ε₂.", "From 4.36 eV to 7.75 eV, ε₁ is negative for one polarisation and positive for another, and that is the widest of several such stretches. But to count as hyperbolic it has to be larger in size than ε₂ in both, and no such range is 0.05 eV wide. Within that stretch it comes nearest at 5.00 eV, where ε is −1.1 + 3.3i across c and 1.1 + 2.7i along c."]}, "run_times": {"this_property": ["r²SCAN+rVV10 single point with independent-particle optics (4 atoms, 500 k-points, 73 bands, k·p interpolation between the k-points): 35 s on 4 vCPUs (AMD EPYC)."]}}